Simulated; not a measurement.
{"formula": "ZnGeAs2", "space_group": "I-42d", "property": "sound speeds, the Debye temperature, and rough estimates of the thermal conductivity", "method": {"name": "Christoffel's equation for sound, starting from the crystal as relaxed in PBEsol", "program": "dft", "run_in": "PBEsol", "by_quantity": ["Debye temperature, longitudinal speed of sound, transverse speed of sound: PBEsol, from the elastic constants"], "in_general": "The elastic constants, from strained cells in the ground state's own method, give the speeds and the Debye temperature. Cahill's model gives the conductivity of a glass, and Slack's formula a rough one for the crystal, with no scattering calculated and the anharmonicity guessed from Poisson's ratio. In our test on 51 measured crystals, with r²SCAN's elastic constants, Slack's was typically off by a factor of 2.6, either way. The ground state's own program gives the stresses. Our own scripts fit the elastic constants to them, and apply the published formulas."}, "structure": {"cell": {"a": 5.654, "c": 11.186}, "sites": [["Zn", "4a", 0, 0, 0], ["Ge", "4b", 0, 0, 0.5], ["As", "8d", 0.2488, 0.25, 0.125]], "relaxed_in": "PBEsol", "starting_structure": "a measured one from the Crystallography Open Database"}, "values": {"longitudinal_sound_speed_of_a_polycrystal_in_km/s": 4.77, "shear_sound_speed_of_a_polycrystal_in_km/s": 2.74, "Debye_mean_of_the_sound_speeds_in_km/s": 3.02, "highest_sound_speed_in_any_direction_in_km/s": 5.08, "lowest_sound_speed_in_any_direction_in_km/s": 2.25, "acoustic_impedance_of_a_polycrystal_in_MRayl": 25.5, "Debye_temperature_from_the_elastic_constants_in_K": 319, "least_lattice_thermal_conductivity_at_300_K_by_Cahill's_model_in_W/(m_K)": 0.67, "lattice_thermal_conductivity_at_300_K_by_Slack's_formula_in_W/(m_K)": 7.5}, "notes_on_the_results": {"notes": ["Sound, from the elastic constants by the DFT code's PBEsol: in a polycrystal 4.77 km/s lengthwise and 2.74 in shear, from a bulk modulus of 68.4 GPa, a shear modulus of 40.1 GPa and a density of 5.35 g/cm³. Its acoustic impedance is 25.5 MRayl.", "The three waves' speeds in km/s are 4.43, 3.13 and 3.11 along a; 4.42, 3.13 and 3.13 along c. Over all directions they range from 2.25 to 5.08.", "Debye temperature: 319 K, from a mean speed of 3.02 km/s, which is over the single crystal's directions and weights the slowest waves most.", "Cahill's model gives 0.67 W/(m K) at 300 K for the conductivity that its lattice would have as a glass, which is roughly the least that it could have.", "Slack's formula gives 7.5 W/(m K) at 300 K, for 8 atoms in the primitive cell and a Grüneisen parameter of 1.52, which is only guessed from Poisson's ratio, 0.25. No scattering of phonons was calculated."]}, "run_times": {"this_calculation": ["PBEsol relaxation in a fixed cell for the elastic constants, 4 runs (8 atoms, 12×12×12 k-mesh): from 1.9 min (4 steps) to 2.9 min (5 steps) on 16 vCPUs (Intel Xeon), summing to 10 min."]}}